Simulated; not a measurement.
{"material": "amorphous Zr₇₀B₃₀", "family": "amorphous metals", "design": {"base": "Zr", "second": "B", "second_percent": 30, "third": null, "third_percent": 0, "fourth": null, "fourth_percent": 0}, "nominal_atomic_percent": {"B": 30.0, "Zr": 70.0}, "method": "One cell of this glass, which learned potentials quenched from the melt and DFT then relaxed. One cell's values scatter about the glass's. So fast a quench leaves more disorder than a real glass has, and the composition may really crystallise or unmix. VASP then calculated the cells in r²SCAN at one k-point, without spin. A cell counts as relaxed if no force is over 0.15 eV/Å. A learned potential proposes how the ions follow a strain, and directions in which it slides are pinned. That can leave one cell's modulus a fifth too high. The moduli are Voigt's averages, an upper bound. Neighbours are counted within the mean of their solid-angle shells (but within 0.4 Å of the sum of their covalent radii for a pair of B or P with B, Si, P or Ge), and their means are over the atoms. The mean bond length averages each kind of bond's median. The formation energy is from the elements' crystals and molecules, whose runs had their own cutoff and k-meshes, with no correction.", "check_against_measurements": {"summary": "Against measurements on amorphous metals, this method's mean error, and its root-mean-square error in a change, were: density 3% high and 9% (31 cases); Young's modulus 9% low and 17% (58 cases, and 2 with no value). Over amorphous materials of all sorts, they were 1% high and 2% for 50 bond lengths, and 1% high and 13% for 53 coordination numbers. No formation energy or thermal conductivity was compared. Magnetisations were compared almost only for alloys rich in Fe, Co and Ni. The spins start parallel, so a dilute alloy can keep a moment here and really be no ferromagnet, as Co₄₅Y₅₅ did, with 0.12 T.", "properties": {"density": {"bar": "missed, with an error in a change of 9%, against a bar of 5.5% and 80% for predicting no change", "least_change_taken_as_resolved": "10%"}, "Young's modulus": {"bar": "missed, with an error in a change of 17% (20% among films), against a bar of 11% and 81% for predicting no change", "least_change_taken_as_resolved": "22%"}}}, "caution": "Some of these results are doubtful; see the notes after them.", "atoms_in_the_cell": {"B": 30, "Zr": 70}, "density_g_per_cm3": 6.182, "mean_coordination": 11.3, "mean_bond_length_angstrom": 2.91, "formation_energy_ev_per_atom": -0.204, "failures": ["It gave no elastic constants. The learned potential, which proposes the ions' moves, kept sliding into other minima."], "structure_from_the_learned_potential": {"cubic_cell_side_angstrom": 12.188, "positions_angstrom": {"B": [[9.923, 1.409, 11.097], [1.498, 7.49, 10.991], [7.477, 10.702, 9.142], [6.782, 8.9, 6.022], [3.543, 11.916, 5.411], [9.506, 8.921, 11.508], [10.975, 11.582, 1.626], [11.682, 2.929, 5.619], [7.209, 11.807, 1.482], [3.524, 10.297, 8.656], [3.795, 1.109, 10.174], [4.076, 7.547, 7.383], [1.554, 7.673, 3.522], [8.677, 6.148, 0.402], [11.642, 1.379, 4.844], [7.913, 3.028, 4.995], [1.206, 9.15, 11.622], [6.235, 8.644, 4.446], [0.664, 3.6, 11.455], [9.1, 7.748, 0.511], [7.778, 5.336, 8.907], [10.069, 6.525, 5.28], [3.554, 5.976, 6.778], [11.793, 10.965, 8.852], [0.282, 12.087, 5.192], [7.425, 6.946, 9.431], [0.325, 6.915, 2.566], [5.565, 5.734, 3.155], [3.075, 8.818, 7.969], [0.35, 2.823, 4.056]], "Zr": [[0.154, 5.489, 10.048], [10.278, 11.597, 3.993], [11.389, 6.983, 7.276], [5.405, 3.594, 4.33], [6.907, 5.195, 11.288], [10.138, 4.006, 0.019], [7.166, 7.467, 2.289], [11.679, 8.354, 4.487], [3.52, 8.763, 10.629], [2.575, 2.87, 2.916], [2.196, 7.641, 1.139], [4.954, 11.28, 10.573], [9.329, 1.55, 6.183], [5.384, 5.924, 8.727], [0.003, 1.115, 7.426], [2.848, 1.869, 0.042], [10.078, 6.449, 2.485], [12.088, 5.275, 4.519], [4.519, 9.864, 6.032], [2.545, 10.949, 0.728], [0.426, 4.395, 1.605], [1.75, 11.741, 10.0], [7.376, 1.514, 3.245], [9.459, 9.265, 9.13], [3.058, 5.634, 3.694], [3.688, 0.52, 7.847], [4.906, 6.756, 0.831], [7.878, 10.895, 6.768], [11.521, 7.542, 12.174], [8.196, 2.869, 10.112], [9.289, 0.982, 1.163], [1.935, 10.537, 4.044], [10.968, 10.344, 6.72], [4.834, 3.813, 1.414], [2.061, 1.612, 5.41], [10.198, 2.95, 3.484], [12.107, 1.449, 12.027], [5.908, 8.979, 8.462], [11.232, 10.784, 11.438], [0.098, 9.586, 1.905], [5.542, 10.04, 1.088], [9.132, 9.883, 1.607], [4.038, 3.649, 7.039], [1.994, 2.846, 9.454], [2.73, 5.086, 11.683], [9.57, 6.353, 10.178], [7.647, 4.286, 1.894], [4.323, 0.267, 2.997], [8.248, 7.009, 7.201], [8.114, 5.336, 4.58], [0.56, 0.717, 2.701], [0.617, 8.81, 9.211], [7.035, 3.685, 7.22], [2.112, 7.739, 5.951], [5.507, 6.703, 5.558], [4.856, 3.189, 10.132], [6.917, 10.768, 3.808], [8.8, 8.597, 4.711], [4.144, 8.458, 3.29], [5.821, 0.994, 5.712], [2.517, 6.384, 8.883], [9.683, 0.144, 8.994], [1.168, 4.479, 6.893], [6.059, 1.342, 0.169], [11.089, 2.913, 9.473], [10.013, 4.404, 6.917], [8.056, 11.391, 11.279], [1.7, 10.788, 6.938], [6.504, 0.748, 8.805], [7.158, 8.328, 11.305]]}}, "structure_relaxed_by_dft": {"cubic_cell_side_angstrom": 12.17, "positions_angstrom": {"B": [[9.897, 1.207, 11.078], [1.581, 7.397, 10.901], [7.428, 10.689, 9.157], [6.792, 8.937, 5.96], [3.45, 11.757, 5.421], [9.507, 8.985, 11.464], [11.087, 11.559, 1.66], [11.575, 2.966, 5.652], [7.499, 11.746, 1.526], [3.438, 10.105, 8.663], [3.694, 1.188, 10.028], [4.071, 7.395, 7.184], [1.499, 7.85, 3.471], [8.519, 6.159, 0.449], [11.634, 1.431, 4.888], [7.222, 2.816, 5.263], [1.3, 9.179, 11.516], [6.201, 8.866, 4.328], [0.721, 3.555, 11.419], [9.085, 7.72, 0.377], [7.889, 5.403, 8.879], [10.043, 6.421, 5.235], [3.615, 5.799, 6.518], [11.699, 10.918, 8.724], [0.164, 12.049, 5.224], [7.451, 7.057, 9.26], [0.367, 6.926, 2.502], [5.765, 5.559, 3.148], [3.115, 8.609, 7.975], [0.454, 2.866, 4.257]], "Zr": [[0.167, 5.502, 10.077], [10.211, 11.666, 3.934], [11.444, 6.934, 7.258], [5.155, 3.877, 4.715], [6.715, 5.525, 11.136], [10.173, 4.003, 0.083], [7.145, 7.48, 2.302], [11.556, 8.277, 4.482], [3.601, 8.66, 10.645], [2.606, 2.878, 3.106], [2.229, 7.669, 1.086], [4.961, 11.265, 10.544], [9.203, 1.683, 6.002], [5.498, 5.779, 8.378], [12.087, 1.035, 7.414], [2.799, 1.934, 0.047], [10.043, 6.425, 2.39], [12.062, 5.292, 4.455], [4.517, 9.777, 5.989], [2.62, 10.945, 0.703], [0.564, 4.419, 1.55], [1.777, 11.655, 9.965], [7.358, 1.764, 3.24], [9.396, 9.254, 9.035], [3.04, 5.853, 3.551], [3.901, 0.219, 7.861], [4.93, 6.816, 1.045], [7.64, 11.0, 6.789], [11.556, 7.598, 12.115], [8.187, 2.943, 10.37], [9.373, 0.998, 1.233], [1.714, 10.545, 4.155], [10.801, 10.369, 6.619], [4.735, 3.837, 1.493], [2.074, 1.462, 5.553], [10.327, 3.015, 3.35], [0.001, 1.347, 12.096], [5.887, 8.858, 8.387], [11.201, 10.778, 11.344], [0.17, 9.55, 1.865], [5.653, 10.012, 1.07], [9.245, 9.798, 1.613], [4.045, 3.34, 7.435], [1.95, 2.873, 9.355], [2.781, 5.158, 11.613], [9.552, 6.416, 10.24], [7.561, 4.297, 1.633], [4.122, 0.144, 3.168], [8.322, 6.974, 7.049], [8.119, 4.997, 4.599], [0.632, 0.784, 2.776], [0.651, 8.738, 9.171], [7.2, 3.569, 7.464], [2.067, 7.658, 5.898], [5.596, 6.86, 5.367], [4.948, 3.151, 10.42], [6.97, 11.012, 3.728], [8.729, 8.569, 4.595], [4.003, 8.851, 3.233], [5.529, 1.081, 5.682], [2.584, 6.264, 8.75], [9.58, 0.209, 8.833], [1.399, 4.432, 6.576], [5.934, 1.136, 0.507], [11.147, 2.783, 9.629], [10.119, 4.45, 7.066], [8.103, 11.414, 11.296], [1.626, 10.629, 6.973], [6.524, 0.853, 8.991], [7.122, 8.44, 11.231]]}}, "notes_on_the_results": {"known_limit": "This method's moduli of metallic glasses are probably too high for r²SCAN, because DFT's stresses are taken along the ions' moves that a learned potential proposes. "}, "run_times": ["melt and quench on the learned potential PET-MAD-S 1.6 (with VASP's single points, to correct its pressure), 6 runs (100 atoms): 3,482 to 6,773 s each on 4 vCPUs (AMD EPYC, Intel Xeon).", "r²SCAN relaxation in VASP, 6 runs (100 atoms): 1,575 to 3,814 s each on 16 vCPUs (AMD EPYC).", "r²SCAN elastic constants in VASP, 5 runs (100 atoms): 1,721 to 3,999 s each on 16 vCPUs (AMD EPYC, Intel Xeon).", "r²SCAN elastic constants in VASP, with no result: 383 s on 16 vCPUs (AMD EPYC)."]}